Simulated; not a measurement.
{"formula": "AgAuCl4", "space_group": "C2/c", "property": "point defect", "of": {"defect": "Cl vacancy", "site": ["Cl", "8f", 0.1404, 0.3197, 0.6502]}, "method": {"name": "HSE06 supercell at one k-point, with the atoms held where r²SCAN+rVV10 left them after a search in PBEsol, and corrected for its size", "program": "VASP 6.6.1, with our DFT code for the band gap and the permittivities, our DFT code for the search for higher spins, and pydefect 0.10.1 for the correction", "known_error": "Seven anion vacancies' levels were 0.5 eV from measured ones on average."}, "notes": ["The remaining notes are on the crystal's structure and ground state.", "r²SCAN+rVV10 puts Cu's and Ag's filled d levels too high, so such a compound's gap is typically 1 to 2 eV too narrow, and can close."], "caution": "Some of these results are doubtful; see the notes after them.", "structure": {"cell": {"a": 12.405, "b": 4.024, "c": 13.041, "beta": 117.84}, "sites": [["Ag", "4e", 0, 0.4836, 0.25], ["Au", "4a", 0, 0, 0], ["Cl", "8f", 0.1206, 0.016, 0.4087], ["Cl", "8f", 0.1404, 0.3197, 0.6502]], "relaxed_in": "r²SCAN+rVV10", "starting_structure": "a measured one from the Crystallography Open Database"}, "values": {"host_band_gap_eV": 1.77, "stable_charges": [0, -1], "further_charges_may_be_stable": true, "transition_levels": [{"charges": "0/-1", "above_valence_band_eV": null, "below_conduction_band_eV": null}]}, "ground_state": {"method": "r²SCAN+rVV10", "program": "our DFT code", "energy_above_hull_meV_per_atom": 0, "magnetic_order": "none"}, "notes_on_the_results": {"notes": ["Charges from +1 to −1 were calculated, in a supercell of 60 atoms whose images lie 11.8 Å apart. There, at one mean-value k-point, away from Γ, VASP relaxed eight defect structures with PBEsol, and then, with r²SCAN+rVV10, the best at each charge that the defect held. A relaxation stops, often at its first step in the second functional, once it is predicted to gain under 4 meV more in the first or 8 meV in the second, and that gain is counted. One that runs out of steps may have up to 50 meV left. The size correction (after Kumagai and Oba) uses a static permittivity of 5.8 to 8.4 by axis. Of two sites it is on the one that is lowest at a charge of +1, by 0.06 eV in PBEsol. Its other charges were started only there, and on another site its levels may differ.", "VASP then ran HSE06 on three of the defect's structures and on the perfect cell, with the atoms held. Those are the states that were stable in r²SCAN or might become so, and the hybrid hasn't tested any other charge. The valence-band top is the perfect cell's highest level, moved by r²SCAN's step from its k-point to the true top, and the gap of 1.8 eV is HSE06's by our DFT code. These values leave out spin–orbit coupling, which widens the ground state's gap by 0.03 eV.", "As the Fermi level rises through the gap, the defect's charge seems to go from 0 to −1. It isn't known whether the defect can turn positive.", "At a charge of 0, with one unpaired electron and 80% of the atoms' spin on one Au and one Cl, its nearest Au (at first 2.31 Å away) moves about 0.05 Å outwards, and its nearest Ag (at first 2.73 Å away) moves about 0.25 Å outwards. At a charge of −1, its nearest Au (at first 2.31 Å away) moves about 0.35 Å inwards, and its nearest Ag (at first 2.73 Å away) moves about 0.3 Å outwards.", "Where a closed shell's last filled and first empty orbitals lay close in energy and were at least partly localised, our DFT code relaxed it in r²SCAN+rVV10 both without spin and as a triplet. For the charge of +1, where they lay 0.16 eV apart, the triplet puts a hole into the valence band, and so isn't counted as a state of the defect; its total energy is 0.03 eV higher than the closed shell's. With the true, wider gap the defect might hold such a triplet, so the spin at +1 is unsure in r²SCAN+rVV10. For the charge of −1, where they lay 0.52 eV apart, the triplet puts an electron into the conduction band, and so isn't counted as a state of the defect; its total energy is 0.35 eV higher than the closed shell's. Our DFT code then ran HSE06 on both spins, each held at its own structure in r²SCAN+rVV10. In HSE06 the triplet at +1 puts a carrier into a band. At the closed shell's structure instead, the triplet lies 0.21 eV higher than the closed shell. In HSE06 the triplet at −1 puts a carrier into a band. At the closed shell's structure instead, the triplet puts a carrier into a band. No state with opposed spins and no net moment was sought.", "The study in r²SCAN has these doubts, which the hybrid hasn't tested. A separate search, for the crystal's doping limits, found this defect lower, with a formation energy at the valence-band top of 2.50 eV at a charge of −1, though perhaps on another site. So a stable charge or a level may be missing or wrong here.", "The level (0/−1) lies so near the conduction-band bottom that the charge −1 may not be stable.", "At some charges this defect may have a lower structure than the one that is described here, on this site or another. So the values that this is likeliest to change aren't given, and the others are for the structures that were found."]}, "run_times": {"this_property": ["Our DFT code, r²SCAN single point, 2 runs (12 atoms): 18 s (36 k-points) and 40 s (162 k-points) on 4 vCPUs (AMD EPYC).", "Our DFT code, r²SCAN single point with band energies (12 atoms, 108 k-points, bands at 146 k-points): 13 s on 16 vCPUs (AMD EPYC).", "Our DFT code, r²SCAN single point with band energies (12 atoms, 108 k-points, bands at 5 k-points): 27 s on 4 vCPUs (AMD EPYC).", "Our DFT code, HSE06 single point with band energies (12 atoms, 64 k-points, bands at 1 k-point): 3.6 min on 16 vCPUs (Intel Xeon).", "Our DFT code, r²SCAN single point with band energies (12 atoms, 100 k-points, bands at 4 k-points): 12 s on 4 vCPUs (Intel Xeon).", "Our DFT code, r²SCAN DFPT Γ-point phonons, permittivity and Born charges with their ground state (12 atoms, 162 k-points, further k-points of its own for the field's response): 90 s on 16 vCPUs (Intel Xeon).", "pydefect, finite-size charge corrections, 15 runs: 2 to 5 s each on 4 vCPUs, summing to 41 s.", "Our DFT code, r²SCAN+rVV10 relaxation of a supercell's atoms, to compare its spins, 4 runs (59 atoms, 1 k-point): from 96 s (2 steps) to 16 min (spin-polarised, 7 steps) on 4 vCPUs (Intel Xeon), summing to 28 min.", "Our DFT code, HSE06 single point of a supercell, to compare its spins, 6 runs (59 atoms, 1 k-point): from 85 s to 6.7 min (spin-polarised) on 4 vCPUs (Intel Xeon), summing to 25 min.", "Its runs, timed or not, include those on the perfect crystal, and the semilocal search for the defect's structures."]}}